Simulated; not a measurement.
{"reaction": "[Mg(C₆H₆O₇)(H₂O)₃] ⇌ [Mg(C₆H₅O₇)(H₂O)₃]⁻ + H⁺", "what": "Loss of a proton from Mg(II) with 1 × citrate, at a net charge of 0", "ligand": {"name": "citrate", "as_a_neutral_molecule": "C₆H₈O₇", "SMILES_without_its_movable_protons,_and_with_its_donors_numbered": "[O-:1]C(CC([O-:4])=[O:5])(CC([O-:6])=[O:7])C([O-:2])=[O:3]"}, "about": "An equilibrium in water at 25 °C and infinite dilution, of the sort that decides what wet etches, cleans and polishes dissolve and keep in solution. A complex here has one central atom, and is given in its lowest form found, with whatever number of bound waters that has. Ions and ligands are crossed to fill series, so many of these species would really precipitate, polymerise or react further, or form too slowly to be seen, and none of that is considered.", "series": ["Loss of a proton from M(II) with 1 × citrate, at a net charge of 0", "Loss of a proton from Mg(II) with 1 × L, at a net charge of 0", "Loss of a proton from Mg(II) with n × citrate, at a net charge of +3 − 3n", "Loss of a proton from Mg(II) with 1 × citrate, at a net charge of q"], "method": {"solvent": "There are two models of the water, both inside a continuum. The fuller one gives each solute 12 explicit outer waters, beyond any that are bound to its centre. The other has no outer waters. The continuum has no hydrogen bonds, and hydrates small or highly charged ions too weakly, so without outer waters a reaction that neutralises charge is often too favourable by many powers of ten.", "structures": "The learned potential OrbMol-v2, with a cheap continuum and corrections from DFT, searched the number of bound waters, the donors, the protons' places, the shape and the conformation. The lowest forms were then relaxed in B3LYP-D4 by PySCF, in C-PCM water with SMD's radii, with def2-SVP on H to F, def2-TZVP on heavier atoms (less the main groups' f functions), and diffuse functions on N, chalcogens and halogens. They were ranked by their free energy in ωB97M-V, the main method, less 8 kJ/mol for each bound water, which is our estimate of its gain from outer waters. The lowest was given outer waters, as were any close second and any likely form with one or two more bound waters, which may last only among outer ones. The lowest of those was then taken, by that method and the potential's vibrations, or by DFT's own where those were in doubt. It's used in every method. The model with no outer waters uses the form from which that cluster was begun, which needn't be its own lowest. Except under its clusters, a species is described below as it is with no outer waters.", "outer_waters": "The learned potential searched about 250 arrangements of the outer waters on that form, and B3LYP-D4 relaxed the whole of the likeliest cluster in which the solute keeps its protons and ligands. Its vibrations are from one-sided differences of DFT's forces, less the potential's estimate of their anharmonic error. A solute X has the chemical potential of X(H₂O)₁₂, less that of (H₂O)₁₂ at a twelfth of the liquid's concentration. One minimum so stands for the liquid's many arrangements. Bound waters may come off as it relaxes, which leaves more than 12 outer ones, and those further ones are subtracted at water's own chemical potential. The solute's conformation isn't searched again among the waters, so it may keep an inner hydrogen bond that they would really open. A free ligand, or an ion with only water's ligands, usually has the mean of two or three independent searches. Any CCSD(T) value with outer waters is ωB97M-V's, plus what CCSD(T) changes in the reaction without them, in which each proton is for this counted as H₃O⁺ less H₂O. There is none if a species has another form among the waters.", "free_energies": "All methods share the terms for nuclear motion: a rigid rotor with B3LYP-D4's unscaled harmonic vibrations, from differences of its forces, with Grimme's free-rotor entropy for modes under about 100 cm⁻¹. Small imaginary wavenumbers, which waters' nearly free turns often give, count as real. The terms include the spin's multiplicity and the symmetry number, which for a complex and its clusters is that of its donors on the nearest ideal polyhedron, halved if it's chiral and its ligand isn't. A linear complex has the whole molecule's, if that is larger. Other forms, conformers and orbital degeneracy aren't counted. Solutes are at 1 mol/L, and water is the pure liquid.", "energies": "Final energies are single points by PySCF, in the def2-TZVPD basis with density fitting, in SMD's continuum of water at 25 °C, with SMD18's radii for Br and I and at least 2 Å for each metal. Elements past Kr have def2's scalar-relativistic core potentials, and there is no other relativity, no spin–orbit coupling and no counterpoise correction. The second continuum is C-PCM, with 1.2 times the van der Waals radii (1.32 Å for H, and at least 2.4 Å for metals) and no surface tensions. The values in a vacuum are on the same structures. There most ions with two or more negative charges don't bind their last electrons, which only the basis holds in.", "water": "With outer waters, a water molecule's chemical potential is the step from (H₂O)₁₂ to (H₂O)₁₃, by the means of about 16 searches of each. Without them, it's that of one molecule in the continuum, at 55.34 mol/L.", "protons": "With outer waters, the proton's chemical potential is calculated, as the step from (H₂O)₁₂ to H⁺(H₂O)₁₂. Without them it isn't calculated: its hydration free energy is −1112.5 kJ/mol, which Tissandier and colleagues derived from measurements (as given by Kelly, Cramer and Truhlar, J. Phys. Chem. B 111, 408).", "properties": "Charges, spins and Wiberg's bond orders are of ωB97M-V's orbitals in SMD, in intrinsic atomic orbitals that are built on the free atoms' Hartree–Fock orbitals. The frontier levels are that calculation's too, where the lowest empty one is often a diffuse state, and the dipole is about the centre of mass.", "tests": "Of 464 species that were searched again with twice the starts, 13 came out over 14 kJ/mol lower with outer waters, which is 2.5 powers of ten in a constant, and 13 as much higher. The largest fall was 25 kJ/mol. Of 925 searches of outer waters on ions that had several, 1 ended over 25 kJ/mol above their middle one, or the lower of two. Such a stray is left out, but wouldn't be noticed in a complex with a ligand, which nearly always has only one. In 189 reactions with no outer waters, ωB97M-V/def2-QZVPPD was 2.9 kJ/mol from the main method on average (4.2% of their free energies' mean size). In 189 reactions with no outer waters, ωB97M-V by Psi4 was 0.9 kJ/mol from the main method on average (1.3% of their free energies' mean size).", "runs": "The runs below include those on rival forms, whose warnings needn't apply to the forms that are used."}, "results": [{"model": "with 12 outer waters", "equation": "[Mg(C₆H₆O₇)(H₂O)₃] ⇌ [Mg(C₆H₅O₇)(H₂O)₃]⁻ + H⁺", "known_error": "Against 183 pKa values of complexes and oxoacids that were measured, or follow from measured constants, ωB97M-V's values with 12 outer waters were 1.6 powers of ten off on average (26% of their mean size), with a mean error of −0.3. The other methods' average misses were: PBE0-D3(BJ) 2.2, r²SCAN-D4 2.6, CCSD(T) 2.1 (on 81). Between like-charged cases that differ only in the ion or the ligand, the 1548 changes were off by 55% of their measured mean size, and 90% of the 1221 of a power of ten or more had the right sign. Within one oxidation state, the 563 changes were off by 80% of their measured mean size, and 85% of the 362 of a power of ten or more had the right sign. The check of ωB97M-V, whose marks were 2 powers of ten, 50% and 85%, was missed. For the 50 with this case's charges, the mean error was −1.0, with a standard deviation of 2.2. For the 5 with this ion, the mean error was −1.9, with a standard deviation of 2.0. For the 13 with this ligand, the mean error was −0.9, with a standard deviation of 1.4.", "scatter": "Independent searches of one solute's outer waters scatter by about 6 kJ/mol, which here is a standard deviation of about 1.4 in the value.", "pKa": {"ωB97M-V": 1.2, "PBE0-D3(BJ)": 1.0, "r²SCAN-D4": -0.2}, "agreement": "The 3 methods differ in sign, and span 1.4, or 117% of ωB97M-V's value. They share the structures and the model of the water, whose errors aren't in that spread."}, {"model": "with no outer waters", "equation": "[Mg(C₆H₆O₇)(H₂O)₃] ⇌ [Mg(C₆H₅O₇)(H₂O)₃]⁻ + H⁺", "known_error": "Against 184 pKa values of complexes and oxoacids that were measured, or follow from measured constants, ωB97M-V's values with no outer waters were 3.7 powers of ten off on average (61% of their mean size), with a mean error of −1.6. The other methods' average misses were: PBE0-D3(BJ) 3.7, r²SCAN-D4 3.6, LC-ωPBE-D3(BJ) 3.8, CCSD(T) 4.3 (on 98). Between like-charged cases that differ only in the ion or the ligand, the 1583 changes were off by 91% of their measured mean size, and 87% of the 1256 of a power of ten or more had the right sign. Within one oxidation state, the 564 changes were off by 118% of their measured mean size, and 85% of the 363 of a power of ten or more had the right sign. The check of ωB97M-V, whose marks were 2 powers of ten, 50% and 85%, was missed. For the 51 with this case's charges, the mean error was −1.4, with a standard deviation of 3.9. For the 5 with this ion, the mean error was −0.4, with a standard deviation of 2.3. For the 13 with this ligand, the mean error was −1.4, with a standard deviation of 2.1.", "pKa": {"ωB97M-V": 3.3, "PBE0-D3(BJ)": 6.4, "r²SCAN-D4": 5.1, "LC-ωPBE-D3(BJ)": 6.2}, "agreement": "The 4 methods agree in sign, and span 3.1, or 94% of ωB97M-V's value. They share the structures and the model of the water, whose errors aren't in that spread.", "in_another_continuum": {"ωB97M-V in C-PCM": 5.1}}], "free_energy's_parts_kJ_per_mol": {"ωB97M-V energy in a vacuum": 1385.7, "ωB97M-V SMD solvation": -203.4, "the protons' cited hydration": -1112.5, "B3LYP-D4 nuclear motion, with spin and symmetry": -50.7, "total with no outer waters": 19.1, "ωB97M-V change to the model with outer waters": -12.5, "total with 12 outer waters": 6.6}, "species": [{"species": "[Mg(C₆H₆O₇)(H₂O)₃]", "spin": "singlet", "coordination_number": 6, "shape": "octahedral", "opposite_each_other": ["H₂O and alcohol OH of C₆H₆O₇", "H₂O and carboxyl O (like atom 2) of C₆H₆O₇", "H₂O and carboxyl O (like atom 4) of C₆H₆O₇"], "bonds_to_the_centre": [{"donor": "carboxyl O (like atom 4) of C₆H₆O₇", "B3LYP-D4_lengths_Å": [2.01], "ωB97M-V_bond_orders": [0.11]}, {"donor": "carboxyl O (like atom 2) of C₆H₆O₇", "B3LYP-D4_lengths_Å": [2.069], "ωB97M-V_bond_orders": [0.1]}, {"donor": "alcohol OH of C₆H₆O₇", "B3LYP-D4_lengths_Å": [2.145], "ωB97M-V_bond_orders": [0.07]}, {"donor": "H₂O", "B3LYP-D4_lengths_Å": [2.074, 2.08, 2.081], "ωB97M-V_bond_orders": [0.09, 0.09, 0.09]}], "ωB97M-V_charges_e": {"Mg": 1.65, "C₆H₆O₇": -1.81, "H₂O, on average": 0.06}, "the_ligands'_movable_protons_are_on": {"alcohol O, bound to the centre": 1, "carboxyl O (like atom 4)": 1}, "most_positive_proton": {"on": "O", "ωB97M-V_charge_e": 0.436, "B3LYP-D4_bond_length_Å": 0.97}, "ωB97M-V_levels_eV": {"highest filled": -10.028, "lowest empty": 0.493}, "ωB97M-V_dipole_D": 28.4, "ωB97M-V_SMD_solvation_energy_kJ_per_mol": -304.5, "B3LYP-D4_zero_point_energy_kJ_per_mol": 533.8, "symmetry_number": 0.5, "searched": {"relaxations by the learned potential": 308, "constitutions ranked by DFT": 32, "forms that DFT began to relax": 9}, "other_forms": [{"form": "[Mg(C₆H₆O₇)(H₂O)₅]", "spin": "singlet", "shape": "octahedral", "donors": {"carboxyl O (like atom 4) of C₆H₆O₇": 1, "H₂O": 5}, "the_ligands'_movable_protons_are_on": {"alcohol O": 1, "carboxyl O (like atom 2)": 1}, "free_energy_above_it_with_no_outer_waters_kJ_per_mol": {"ωB97M-V": 31.1, "PBE0-D3(BJ)": 32.0, "r²SCAN-D4": 22.1, "LC-ωPBE-D3(BJ)": 41.7}}, {"form": "[Mg(C₆H₆O₇)(H₂O)₄]", "spin": "singlet", "shape": "octahedral", "donors": {"alcohol OH of C₆H₆O₇": 1, "carboxyl O (like atom 2) of C₆H₆O₇": 1, "H₂O": 4}, "the_ligands'_movable_protons_are_on": {"alcohol O, bound to the centre": 1, "carboxyl O (like atom 4)": 1}, "free_energy_above_it_with_no_outer_waters_kJ_per_mol": {"ωB97M-V": 28.0, "PBE0-D3(BJ)": 29.3, "r²SCAN-D4": 27.4, "LC-ωPBE-D3(BJ)": 33.0}}], "B3LYP-D4_harmonic_wavenumbers_cm⁻¹": "40 49 68 70 79 93 106 117 120 129 132 137 148 160 193 212 221 235 263 271 278 297 305 316 345 367 379 391 414 418 456 488 499 502 526 541 557 575 636 682 716 748 823 856 892 926 939 968 1055 1072 1106 1118 1222 1274 1303 1323 1345 1373 1381 1417 1431 1449 1515 1580 1581 1582 1601 1619 1737 2561 3052 3061 3126 3141 3740 3761 3763 3764 3836 3836 3837", "B3LYP-D4_atoms_Å": "Mg 0.000 0.000 0.000; O -0.638 -0.654 -1.940; C -0.479 0.458 -2.843; C 1.003 0.507 -3.251; C 2.070 0.575 -2.150; O 1.736 0.398 -0.932; O 3.243 0.783 -2.522; C -1.377 0.187 -4.071; C -1.161 1.015 -5.331; O -1.107 2.325 -5.209; O -1.085 0.487 -6.433; C -0.882 1.751 -2.073; O -0.874 1.689 -0.815; O -1.165 2.782 -2.734; H 1.219 -0.397 -3.844; H 1.167 1.365 -3.918; H -2.433 0.315 -3.778; H -1.233 -0.863 -4.354; O 0.633 0.979 1.716; O 0.671 -1.885 0.573; O -1.816 -0.523 0.869; H -1.570 -0.931 -1.921; H -1.151 2.598 -4.214; H 1.566 1.241 1.775; H 0.401 0.636 2.593; H 0.052 -2.629 0.649; H 1.450 -2.239 0.116; H -2.499 0.160 0.955; H -1.858 -1.043 1.687", "forms_compared_with_outer_waters": {"about": "Each is from its own search, and as DFT left it. Their free energies are by ωB97M-V and the learned potential's vibrations, and are unsure by about 10 kJ/mol. ", "forms": [{"form": "[Mg(C₆H₆O₇)(H₂O)₃]", "spin": "singlet", "shape": "octahedral", "donors": {"alcohol OH of C₆H₆O₇": 1, "carboxyl O (like atom 4) of C₆H₆O₇": 1, "carboxyl O (like atom 2) of C₆H₆O₇": 1, "H₂O": 3}, "the_ligands'_movable_protons_are_on": {"alcohol O, bound to the centre": 1, "carboxyl O (like atom 4)": 1}, "free_energy_kJ_per_mol": 0}, {"form": "[Mg(C₆H₆O₇)(H₂O)₅]", "spin": "singlet", "shape": "octahedral", "donors": {"carboxyl O (like atom 4) of C₆H₆O₇": 1, "H₂O": 5}, "the_ligands'_movable_protons_are_on": {"alcohol O": 1, "carboxyl O (like atom 2)": 1}, "free_energy_kJ_per_mol": 2}]}, "its_clusters_with_outer_waters": [{"hydrogen_bonds_given_to_the_outer_waters": 7, "hydrogen_bonds_taken_from_them": 7, "ωB97M-V_charge_on_them_e": 0.1, "B3LYP-D4_bonds_to_the_centre_Å": {"carboxyl O (like atom 4) of C₆H₆O₇": [2.044], "carboxyl O (like atom 2) of C₆H₆O₇": [2.085], "alcohol OH of C₆H₆O₇": [2.158], "H₂O": [2.052, 2.1, 2.107]}, "ωB97M-V_chemical_potential_less_that_with_no_outer_waters_kJ_per_mol": -21.1}], "the_first_cluster's_B3LYP-D4_atoms_Å": "Mg 0.000 0.000 0.000; O -0.917 -0.296 -1.931; C -0.667 0.856 -2.741; C 0.757 0.740 -3.311; C 1.909 0.586 -2.323; O 1.685 0.177 -1.143; O 3.068 0.841 -2.741; C -1.713 0.861 -3.881; C -1.485 1.770 -5.079; O -1.214 3.040 -4.850; O -1.591 1.354 -6.225; C -0.771 2.108 -1.823; O -0.616 1.904 -0.586; O -0.968 3.234 -2.338; H 0.787 -0.150 -3.963; H 0.973 1.607 -3.949; H -2.698 1.124 -3.461; H -1.777 -0.165 -4.264; O 1.001 0.717 1.641; O 0.467 -2.015 0.398; O -1.798 -0.308 1.040; H -1.903 -0.430 -1.782; H -1.126 3.213 -3.842; H 1.986 0.650 1.682; H 0.656 0.489 2.538; H 0.111 -2.310 1.267; H 1.453 -2.116 0.433; H -2.058 0.437 1.643; H -1.722 -1.087 1.636; O -2.247 1.671 2.836; H -1.888 2.481 2.384; H -3.139 1.898 3.137; O 3.729 0.479 1.658; H 4.234 0.834 2.405; H 4.145 0.859 0.841; O -0.888 -2.255 2.772; H -1.315 -2.937 3.310; H -0.645 -1.514 3.382; O 4.793 1.404 -0.680; H 4.197 1.147 -1.430; H 5.637 0.967 -0.871; O -1.193 3.687 1.383; H -0.922 3.120 0.618; H -0.367 4.046 1.739; O -3.392 -0.808 -1.204; H -3.063 -0.670 -0.290; H -3.382 -1.788 -1.332; O -0.373 -3.055 -2.068; H -0.049 -2.919 -1.152; H -0.495 -2.130 -2.363; O 3.163 -1.819 0.105; H 2.842 -1.112 -0.498; H 3.498 -1.298 0.861; O -3.076 -3.503 -1.715; H -3.211 -4.096 -0.960; H -2.093 -3.444 -1.825; O -0.272 0.093 3.974; H -1.022 0.698 3.777; H 0.069 0.331 4.868; O 0.710 0.744 6.469; H 1.602 1.124 6.425; H 0.804 -0.028 7.049; O 3.498 1.932 -5.224; H 4.459 2.024 -5.293; H 3.346 1.529 -4.335"}, {"species": "[Mg(C₆H₅O₇)(H₂O)₃]⁻", "spin": "singlet", "coordination_number": 6, "shape": "octahedral", "opposite_each_other": ["H₂O and alcohol OH of C₆H₅O₇", "H₂O and carboxyl O (like atom 2) of C₆H₅O₇", "H₂O and carboxyl O (like atom 4) of C₆H₅O₇"], "bonds_to_the_centre": [{"donor": "carboxyl O (like atom 4) of C₆H₅O₇", "B3LYP-D4_lengths_Å": [2.034], "ωB97M-V_bond_orders": [0.11]}, {"donor": "carboxyl O (like atom 2) of C₆H₅O₇", "B3LYP-D4_lengths_Å": [2.055], "ωB97M-V_bond_orders": [0.1]}, {"donor": "alcohol OH of C₆H₅O₇", "B3LYP-D4_lengths_Å": [2.086], "ωB97M-V_bond_orders": [0.08]}, {"donor": "H₂O", "B3LYP-D4_lengths_Å": [2.081, 2.086, 2.11], "ωB97M-V_bond_orders": [0.09, 0.09, 0.09]}], "ωB97M-V_charges_e": {"Mg": 1.65, "C₆H₅O₇": -2.8, "H₂O, on average": 0.05}, "the_ligands'_movable_protons_are_on": {"alcohol O, bound to the centre": 1}, "most_positive_proton": {"on": "O", "ωB97M-V_charge_e": 0.435, "B3LYP-D4_bond_length_Å": 0.97}, "ωB97M-V_levels_eV": {"highest filled": -9.534, "lowest empty": 0.547}, "ωB97M-V_dipole_D": 26.08, "ωB97M-V_SMD_solvation_energy_kJ_per_mol": -507.9, "B3LYP-D4_zero_point_energy_kJ_per_mol": 501.3, "symmetry_number": 0.5, "searched": {"relaxations by the learned potential": 924, "constitutions ranked by DFT": 96, "forms that DFT began to relax": 15}, "other_forms": [{"form": "[Mg(C₆H₅O₇)(H₂O)₄]⁻", "spin": "singlet", "shape": "octahedral", "donors": {"alcohol OH of C₆H₅O₇": 1, "carboxyl O (like atom 2) of C₆H₅O₇": 1, "H₂O": 4}, "the_ligands'_movable_protons_are_on": {"alcohol O, bound to the centre": 1}, "free_energy_above_it_with_no_outer_waters_kJ_per_mol": {"ωB97M-V": 23.1, "PBE0-D3(BJ)": 20.9, "r²SCAN-D4": 18.5, "LC-ωPBE-D3(BJ)": 27.4}}, {"form": "[Mg(C₆H₅O₇)(H₂O)₂]⁻", "spin": "singlet", "shape": "square pyramidal", "donors": {"alcohol OH of C₆H₅O₇": 1, "carboxyl O (like atom 4) of C₆H₅O₇": 1, "carboxyl O (like atom 2) of C₆H₅O₇": 1, "H₂O": 2}, "the_ligands'_movable_protons_are_on": {"alcohol O, bound to the centre": 1}, "free_energy_above_it_with_no_outer_waters_kJ_per_mol": {"ωB97M-V": 17.5, "PBE0-D3(BJ)": 13.6, "r²SCAN-D4": 18.9, "LC-ωPBE-D3(BJ)": 13.7}}], "B3LYP-D4_harmonic_wavenumbers_cm⁻¹": "40 53 62 66 75 87 90 96 108 122 126 147 151 167 197 217 227 233 258 270 282 287 309 317 334 368 385 396 404 419 479 496 516 527 532 546 578 621 684 729 754 831 844 888 916 947 958 993 1070 1096 1170 1198 1276 1310 1317 1381 1396 1401 1422 1433 1481 1574 1577 1591 1591 1610 1630 2970 3051 3054 3119 3150 3760 3764 3765 3833 3838 3840", "B3LYP-D4_atoms_Å": "Mg 0.000 0.000 0.000; O -1.397 0.761 1.350; C -2.544 1.166 0.579; C -3.343 2.199 1.390; C -2.513 3.397 1.871; O -3.067 4.516 1.969; O -1.296 3.165 2.181; C -3.404 -0.075 0.302; C -2.744 -1.263 -0.408; O -1.475 -1.293 -0.537; O -3.500 -2.176 -0.808; C -2.055 1.778 -0.774; O -0.863 1.491 -1.120; O -2.848 2.472 -1.438; H -4.206 2.549 0.811; H -3.732 1.697 2.292; H -4.292 0.220 -0.277; H -3.774 -0.455 1.269; O 1.263 -0.521 -1.570; O 1.441 1.284 0.853; O 0.793 -1.490 1.225; H 1.117 2.152 1.142; H 1.426 0.121 -2.280; H 0.608 -2.418 1.010; H -1.110 1.616 1.804; H 2.118 -0.946 -1.399; H 1.722 -1.463 1.502; H 2.255 1.464 0.358", "its_clusters_with_outer_waters": [{"hydrogen_bonds_given_to_the_outer_waters": 6, "hydrogen_bonds_taken_from_them": 9, "ωB97M-V_charge_on_them_e": -0.15, "B3LYP-D4_bonds_to_the_centre_Å": {"carboxyl O (like atom 4) of C₆H₅O₇": [2.069], "carboxyl O (like atom 2) of C₆H₅O₇": [2.083], "alcohol OH of C₆H₅O₇": [2.119], "H₂O": [2.065, 2.07, 2.088]}, "ωB97M-V_chemical_potential_less_that_with_no_outer_waters_kJ_per_mol": -40.7}], "the_first_cluster's_B3LYP-D4_atoms_Å": "Mg 0.000 0.000 0.000; O -1.332 0.547 1.555; C -2.530 1.081 0.961; C -3.259 1.948 2.000; C -2.415 3.137 2.455; O -2.963 4.264 2.600; O -1.183 2.915 2.662; C -3.426 -0.086 0.530; C -2.844 -1.127 -0.426; O -1.597 -1.124 -0.686; O -3.636 -1.972 -0.905; C -2.120 1.926 -0.283; O -0.973 1.678 -0.761; O -2.916 2.772 -0.746; H -4.223 2.285 1.606; H -3.458 1.318 2.882; H -4.344 0.315 0.076; H -3.739 -0.631 1.435; O 1.026 -0.166 -1.784; O 1.520 1.085 0.933; O 0.716 -1.702 0.936; H 1.420 2.065 1.089; H 1.126 0.696 -2.247; H 1.128 -2.430 0.414; H -0.975 1.302 2.098; H 1.895 -0.629 -1.830; H 1.277 -1.538 1.725; H 2.428 0.940 0.561; O 0.621 2.390 -2.834; H -0.127 2.228 -2.213; H 1.041 3.179 -2.434; O 1.162 3.693 1.409; H 1.084 4.094 0.513; H 0.253 3.616 1.773; O 1.661 -3.571 -0.811; H 1.819 -4.501 -0.591; H 0.828 -3.542 -1.359; O 3.340 -1.631 -1.661; H 3.821 -1.859 -2.470; H 2.852 -2.446 -1.384; O -1.547 5.220 -1.153; H -2.028 4.366 -1.094; H -1.579 5.591 -0.239; O -1.490 6.239 1.431; H -1.979 5.555 1.954; H -0.568 6.156 1.719; O 3.981 0.520 -0.052; H 4.579 0.256 0.663; H 3.844 -0.296 -0.588; O -4.719 4.635 0.426; H -4.248 4.628 1.287; H -4.224 3.953 -0.070; O -0.610 -3.166 -2.192; H -1.258 -3.886 -2.180; H -1.028 -2.435 -1.664; O 1.965 -0.557 3.125; H 1.863 0.187 2.488; H 2.920 -0.640 3.263; O -6.310 -1.881 -0.366; H -5.339 -1.915 -0.558; H -6.676 -2.664 -0.804; O 1.093 4.656 -1.202; H 1.582 5.475 -1.371; H 0.129 4.904 -1.256"}], "run_times": ["a search by a learned potential (OrbMol-v2, with a cheap continuum), with single points and forces by B3LYP-D4 in C-PCM water in PySCF, 3 runs (34 to 35 atoms): 1,021 to 1,362 s each on 16 vCPUs (AMD EPYC, Intel Xeon).", "relaxation of the likeliest forms by B3LYP-D4 in C-PCM water, in PySCF, 5 runs (31 to 35 atoms): 290 to 1,123 s each on 16 vCPUs (AMD EPYC).", "a search by a learned potential (OrbMol-v2, with a cheap continuum), with single points by B3LYP-D4 in C-PCM water in PySCF (3 atoms): 18 s on 8 vCPUs (AMD EPYC).", "relaxation of the likeliest forms by B3LYP-D4 in C-PCM water, in PySCF (3 atoms): 17 s on 4 vCPUs (AMD EPYC).", "vibrations by B3LYP-D4 in C-PCM water, in PySCF (3 atoms): 5 s on 4 vCPUs (AMD EPYC).", "def2-TZVPD single points in PySCF, in four functionals in SMD water, and in ωB97M-V also in C-PCM and a vacuum (3 atoms): 11 s on 4 vCPUs (AMD EPYC).", "def2-TZVPD single points in PySCF, in four functionals in SMD water, and in ωB97M-V also in C-PCM and a vacuum, 14 runs (25 to 35 atoms): 776 to 1,925 s each on 8 vCPUs (AMD EPYC, Intel Xeon).", "vibrations by B3LYP-D4 in C-PCM water, in PySCF, 3 runs (25 to 29 atoms): 919 to 1,599 s each on 16 vCPUs (AMD EPYC).", "vibrations by B3LYP-D4 in C-PCM water, in PySCF, 4 runs (31 to 35 atoms): 888 to 1,641 s each on 32 vCPUs (AMD EPYC, Intel Xeon).", "a search of outer waters by a learned potential (OrbMol-v2, with a cheap continuum), 3 runs (64 to 71 atoms): 1,306 to 1,863 s each on 32 vCPUs (AMD EPYC).", "relaxation with outer waters by B3LYP-D4 in C-PCM water, in PySCF, 3 runs (64 to 71 atoms): 1,018 to 1,527 s each on 32 vCPUs (AMD EPYC).", "def2-TZVPD single points in PySCF, in three functionals in SMD water, 2 runs (64 to 65 atoms): 1,413 to 1,629 s each on 32 vCPUs (AMD EPYC).", "def2-TZVPD single points in PySCF, in three functionals in SMD water (71 atoms): 1,400 s on 60 vCPUs (AMD EPYC).", "vibrations with outer waters by B3LYP-D4 in C-PCM water, in PySCF, 8 runs (64 to 65 atoms): 2,505 to 7,580 s each on 32 vCPUs (AMD EPYC, Intel Xeon).", "a search by a learned potential (OrbMol-v2, with a cheap continuum), with single points by B3LYP-D4 in C-PCM water in PySCF (34 atoms): 958 s on 16 vCPUs (Intel Xeon)."]}